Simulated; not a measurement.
{"formula": "Sc2(TeO3)3", "space_group": "P2_1/c", "property": "elastic stiffness", "method": {"name": "r²SCAN, from the stresses under small strains with the atoms relaxed, at 0 K", "program": "dft", "known_error": "In our tests of r²SCAN on semiconductors and insulators without moments, the bulk modulus was typically 6% from the measured one (167 crystals), and the shear modulus 4%, mostly too high (57)."}, "notes": ["The values leave out spin–orbit coupling.", "The remaining notes are on the crystal's structure and ground state.", "A real form can lie above another if it is made at high pressure or temperature. DFT can also misrank two forms, as r²SCAN puts rutile above anatase, and hcp Co above bcc.", "The gap in r²SCAN is typically 20 to 30% too narrow, by our tests."], "caution": "Some of these results are doubtful; see the notes after them.", "values": {"bulk_modulus_GPa": null, "shear_modulus_GPa": null, "young_modulus_GPa": null, "poisson_ratio": null, "elastically_stable": null, "elastic_constants_GPa": null, "density_g_per_cm3": 4.82}, "structure": {"cell": {"a": 5.261, "b": 24.396, "c": 7.401, "beta": 116.54}, "sites": [["Sc", "4e", 0.1213, 0.16, 0.129], ["Sc", "4e", 0.1653, 0.0291, 0.3643], ["Te", "4e", 0.2211, 0.6164, 0.0203], ["Te", "4e", 0.4445, 0.5642, 0.6024], ["Te", "4e", 0.5088, 0.2235, 0.8397], ["O", "4e", 0.0405, 0.5468, 0.9462], ["O", "4e", 0.0584, 0.619, 0.1994], ["O", "4e", 0.1423, 0.7257, 0.4302], ["O", "4e", 0.1855, 0.6158, 0.6121], ["O", "4e", 0.1889, 0.5165, 0.4083], ["O", "4e", 0.3053, 0.184, 0.9486], ["O", "4e", 0.4162, 0.0908, 0.2916], ["O", "4e", 0.421, 0.2034, 0.3708], ["O", "4e", 0.4651, 0.5277, 0.8363]], "relaxed_in": "r²SCAN", "starting_structure": "a measured one from the Crystallography Open Database"}, "ground_state": {"method": "r²SCAN", "program": "dft", "energy_above_hull_meV_per_atom": 7, "magnetic_order": "none"}, "notes_on_the_results": {"notes": ["A strain of about 1% moves atoms by up to 0.54 Å, too far for the stresses to be taken as linear in it, so there are no reliable elastic constants. The crystal is very soft along that motion, or unstable. Atoms of the site O2, counting that element's sites in the structure's order, move furthest, one of them roughly along [201], under the strain ε₂ = +1%, ε₄ = −1.5% (x along a and y in the plane of a and b).", "A linear fit to the stresses all the same gives, in GPa, C₁₁ = 96.9, C₁₂ = 19.9, C₁₃ = 27.6, C₂₂ = 64.3, C₂₃ = 26.9, C₃₃ = 94.3, C₄₄ = 18.1, C₅₅ = 32.0, C₆₆ = −0.1, C₁₅ = 16.9, C₂₅ = 10.5, C₃₅ = 11.6, C₄₆ = −3.0 (atoms relaxed under strains of about 1%, x along a and y in the plane of a and b). By those the crystal would be mechanically unstable. These numbers may be far off, and don't count as results.", "The remaining notes are on the crystal's structure and ground state.", "The crystal lies 7 meV per atom above another structure of this formula, one built by analogy with a form of In₂Te₃O₉, in space group Pnma."]}, "run_times": {"this_property": ["r²SCAN relaxation in a fixed cell for the elastic constants, 7 runs (56 atoms, 24 k-points): from 4.7 min (9 steps) to 22 min (25 steps) on 16 vCPUs, summing to 81 min.", "r²SCAN relaxation in a fixed cell for the elastic constants, unconverged (56 atoms, 24 k-points, 30 steps): 24 min on 16 vCPUs (AMD EPYC).", "r²SCAN single point for the elastic constants (56 atoms, 24 k-points): 43 s on 16 vCPUs (Intel Xeon).", "Together these used 28 vCPU-hours."]}}